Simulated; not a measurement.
{"formula": "Sr2Fe2O5", "space_group": "Pbam", "property": "electric field gradients and quadrupole couplings", "method": {"name": "r²SCAN+U (U = 2.5 eV on Fe)", "program": "dft", "known_error": "In our tests on 74 crystals, none a known magnet or with a U, 83 quadrupole couplings lay typically 10% from the measured ones, but small ones can be far off, and in four salts with nearly degenerate d orbitals Fe's Mössbauer splittings were mostly 1.6 to 3 times too large."}, "notes": ["The gradients are for atoms at rest. Vzz is the tensor's principal value of largest size. A coupling is the size of eQVzz/h, for the isotope's tabulated quadrupole moment Q (Stone, IAEA, INDC(NDS)-0833, 2021). A site's number counts its element's sites in the structure's order.", "The gradients are those of the magnetic state, whose order, uneven filling of the orbitals or slight distortion can give a site a gradient or an asymmetry that the structure's symmetry forbids. Where it makes a site's atoms differ, the largest is given. An NQR line leaves out the hyperfine field of that order, which would split it.", "The remaining notes are on the crystal's structure and ground state.", "In our tests on oxides, the gap in r²SCAN with a U missed measured ones by 0.5 eV on average, and was about as often too wide as too narrow.", "r²SCAN+U can choose the wrong magnetic order, or give one to a crystal that really has none."], "caution": "Some of these results are doubtful; see the notes after them.", "values": {"sites": {"Sr": {"Vzz_1e21_V_per_m2": -3.14, "asymmetry": 0.35, "isotope": "87Sr", "quadrupole_coupling_size_MHz": 23.1, "highest_NQR_line_MHz": 3.82}, "Fe": {"Vzz_1e21_V_per_m2": 4.55, "asymmetry": 0.68}, "O1": {"Vzz_1e21_V_per_m2": 5.65, "asymmetry": 0.86, "Vzz_axis": "towards a neighbouring Fe", "isotope": "17O", "quadrupole_coupling_size_MHz": 3.49, "highest_NQR_line_MHz": 0.945}, "O2": {"Vzz_1e21_V_per_m2": 6.04, "asymmetry": 0.92, "Vzz_axis": "along c", "isotope": "17O", "quadrupole_coupling_size_MHz": 3.74, "highest_NQR_line_MHz": 1.0}, "O3": {"Vzz_1e21_V_per_m2": 5.8, "asymmetry": 0.21, "Vzz_axis": "towards a neighbouring Fe", "isotope": "17O", "quadrupole_coupling_size_MHz": 3.59, "highest_NQR_line_MHz": 1.07}}}, "structure": {"cell": {"a": 5.613, "b": 11.023, "c": 3.774}, "sites": [["Sr", "4g", 0.2212, 0.1281, 0], ["Fe", "4h", 0.25, 0.8697, 0.5], ["O", "2b", 0, 0, 0.5], ["O", "4g", 0.1891, 0.4018, 0], ["O", "4h", 0.0397, 0.7363, 0.5]], "relaxed_in": "r²SCAN+U (U = 2.5 eV on Fe)", "starting_structure": "a guess, made by putting other elements into another crystal's structure, and relaxing or resizing it with learned potentials"}, "ground_state": {"method": "r²SCAN+U", "program": "dft", "energy_above_hull_meV_per_atom": 9, "magnetic_order": "antiferromagnetic"}, "notes_on_the_results": {"notes": ["By Löwdin's projections, O1's p orbital along the axis of Vzz holds 1.64 electrons, and the two across it 1.73 each on average; O2's p orbital along the axis of Vzz holds 1.63 electrons, and the two across it 1.74 each on average; O3's p orbital along the axis of Vzz holds 1.62 electrons, and the two across it 1.73 each on average. These counts move charge from anions to cations, so they compare only between sites with like neighbours, and to about 0.03 electron. In our tests an imbalance of under 0.2 electron followed the gradient poorly.", "Where the asymmetry is near 1, Vzz's sign and axis say little.", "The remaining notes are on the crystal's structure and ground state.", "The crystal lies 9 meV per atom above another structure of this formula, one from the Materials Project in space group Pbcm."]}, "run_times": {"this_property": ["r²SCAN+U single point with electric field gradients (36 atoms, 90 k-points, spin-polarised): 44 s on 16 vCPUs (Intel Xeon).", "r²SCAN+U single point (36 atoms, 90 k-points, spin-polarised): 55 s on 16 vCPUs (Intel Xeon).", "Together these used 26 vCPU-minutes."]}}